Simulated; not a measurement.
{"formula": "Ba2HfTcO6", "space_group": "Fm-3m", "property": "magnetic ground state among collinear orders", "method": {"name": "r²SCAN", "program": "dft", "known_error": "On insulators without a U in our tests, it told rightly whether a magnet has a net moment or is an antiferromagnet in 124 of 135, missed measured ordered moments by 0.4 μB on average, and gave an order to 9 of 22 that really have none. Its competing phases and elements may have used any of our builds. Put on one zero, their energies agreed within 0.13 meV per atom in nine of ten, but about one magnetic run in fifty ended in another state."}, "notes": ["The moments are spins alone, and a site's is that within a sphere whose radius is about 0.4 of its atom's shortest bond. That holds only a third to three quarters of a 4d or 5d ion's spin.", "The values with spin–orbit coupling rest on a further run, with no atom moved and the spins started along c. All the others leave it out."], "caution": "Some of these results are doubtful; see the notes after them.", "structure": {"cell": {"a": 8.212}, "sites": [["Ba", "8c", 0.25, 0.25, 0.25], ["Hf", "4a", 0, 0, 0], ["Tc", "4b", 0.5, 0.5, 0.5], ["O", "24e", 0.2534, 0, 0]], "relaxed_in": "r²SCAN", "starting_structure": "a calculated one from the Alexandria database"}, "values": {"magnetic_order": "antiferromagnetic", "kind_of_order_is_decided_in_this_method": true, "net_moment_μB_per_formula_unit": 0.0, "site_moments_μB": {"Tc": [1.66, -1.66], "O": [0.06, -0.06]}, "with_spin_orbit": {"sizes_of_spin_moments_μB": {"Tc": 1.66}}, "without_it_on_the_same_k_points": {"sizes_of_spin_moments_μB": {"Tc": 1.66}}, "list_of_orders": [{"order": "the ground state's order (spins opposed in 2/3 of the Tc–Tc pairs at 5.81 Å)", "energy_meV_per_magnetic_atom": -64}, {"order": "spins opposed in half of the Tc–Tc pairs at 5.81 Å", "energy_meV_per_magnetic_atom": -52}, {"order": "parallel spins", "energy_meV_per_magnetic_atom": 0}, {"order": "no moments", "energy_meV_per_magnetic_atom": 1118}]}, "ground_state": {"method": "r²SCAN", "program": "dft", "energy_above_hull_meV_per_atom": 0}, "notes_on_the_results": {"notes": ["By their coarse meshes of k-points, the list's energies can be several meV off.", "Spins are opposed in 2/3 of the Tc–Tc pairs at 5.81 Å and in none at 8.21 Å. The spins form alternating (100) layers, 4.1 Å apart.", "This is the lowest state found from four collinear starts. The list's distances and energies, per Tc, are from rougher runs with fewer k-points, on the structure relaxed from parallel spins. With the two compared states relaxed and with the full k-points, this state lies 64 meV per Tc below parallel spins. In the list, the state at +1118 is a metal.", "Without a U, the gap in r²SCAN of a compound with moments on an open d shell can be several times too narrow."]}}